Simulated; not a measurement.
{"formula": "NiPd2Sb4", "space_group": "C2/m", "property": "plasma frequency and Fermi velocity", "method": {"name": "r²SCAN", "program": "The DFT code and BoltzTraP2 26.3.1", "known_error": "In our tests on 28 metals, its plasma frequencies missed the measured ones by 13% in the median and were mostly too high, most of all in the magnets Fe and FeSn, at 1.7 and 2.6 times the measured."}, "notes": ["BoltzTraP2 interpolated the bands from 1180 irreducible k-points. The sums over the Fermi surface are at 300 K, without spin–orbit coupling. The plasma frequency is Drude's, unscreened. All electrons are taken to have one mean free path λ, which isn't calculated. Correlations that make electrons heavier are left out."], "values": {"plasma_frequency_eV": 5.55, "rms_fermi_velocity_1e5_m_per_s": 7.72, "resistivity_times_mean_free_path_1e-16_ohm_m2": 13.3, "lowest_plasma_frequency_eV": 4.52, "highest_plasma_frequency_eV": 6.23, "resistivity_times_mean_free_path_along_best_axis_1e-16_ohm_m2": 10.9, "resistivity_times_mean_free_path_along_worst_axis_1e-16_ohm_m2": 18.3}, "structure": {"cell": {"a": 12.537, "b": 3.992, "c": 6.849, "beta": 121.43}, "sites": [["Ni", "2a", 0, 0, 0], ["Pd", "4i", 0.2612, 0, 0.2774], ["Sb", "4i", 0.1056, 0, 0.4434], ["Sb", "4i", 0.379, 0, 0.0371]], "relaxed_in": "r²SCAN", "starting_structure": "a calculated one from the Alexandria database"}, "ground_state": {"method": "r²SCAN", "program": "dft", "energy_above_hull_meV_per_atom": 35, "magnetic_order": "none"}, "notes_on_the_results": {"notes": ["The plasma frequency is 6.23 eV along b, 5.74 at 3° from c and 4.52 at 3° from the normal to the bc plane, with a root mean square of 5.55. On their own k-mesh, these sums have 0.41 states per eV and atom at the Fermi level.", "The resistivity times λ is 10.9 × 10⁻¹⁶ Ω m² along b, 12.7 at 4° from c and 18.3 at 4° from the normal to the bc plane, with a harmonic mean of 13.3."]}, "run_times": {"this_property": ["r²SCAN single point with band energies, 5 runs (7 atoms, 300 k-points): from 11 s (bands at 152 k-points) to 23 s (bands at 1,180 k-points) on 16 vCPUs, summing to 83 s.", "BoltzTraP2, band interpolation and Boltzmann transport, 3 runs (7 atoms, 5 bands): from 11 s (152 irreducible k-points) to 18 s (1,180 irreducible k-points) on 4 vCPUs (AMD EPYC), summing to 42 s.", "Together these used 25 vCPU-minutes."]}}